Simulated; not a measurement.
{"formula": "BiCrWO6", "space_group": "P4_2nm", "property": "lattice thermal conductivity", "of": {"temperature_K": 300}, "method": {"name": "the phonons' Boltzmann equation with three-phonon, four-phonon and isotope scattering but none by spins, and wave-like tunnelling between branches, on forces from r²SCAN+U", "program": "The DFT code, phono3py 4.13 and FourPhonon 1.3, with our own scripts for the force constants", "known_error": "In our test of r²SCAN near 300 K on 44 crystals that are bonded in three dimensions, it lay typically 13% above single crystals' measured values and 50% above polycrystals', and one in ten was off by a factor of 2. None of those was a metal or a magnet, or held hydrogen."}, "notes": ["Cr and W are ordered here on sites with like surroundings, over which a real sample may mix them at random. The conductivity is the ordered model's. Scattering by disorder is left out, so the disordered alloy's may be several times lower, above all where it mixes unlike masses.", "The conductivity is a mean over directions, for the perfect lattice as it is at 0 K, whether or not that survives to this temperature.", "The force constants were fitted to the forces in 40 randomly displaced supercells, with Born charges found by perturbation theory with PBEsol+U, on the crystal as relaxed in that, with a U of 2.8 eV on Cr and 6.2 eV on W.", "The forces are those of the antiferromagnetic state that was calculated, at 0 K. Heat that the spins carry is left out, and so is their scattering of phonons. That scattering would lower the lattice's part, above all where the spins are disordered. In our test at 300 K, MnF₂, MnO and MnTe, and NiO and Fe₂O₃ with a U, came out at 0.7 to 1.4 times their measured conductivities, but Cr₂O₃ at 3.4 times.", "The strongest bonds set the cubic forces' share, which says little of a loosely held atom.", "The carriers' medians are weighted by the heat that each mode carries, and that of the free path needn't be the product of the other two. These medians follow whichever modes still carry the heat, so more scattering can raise them.", "Branches are counted from the lowest at each wavevector.", "The phonons' mesh has 405 wavevectors, and a listed mode's share of the heat is that of all its equivalent wavevectors together. The modes nearest Γ also stand for the longer waves that the mesh misses, so their shares, and those of the lowest frequencies, depend on the mesh.", "Tunnelling between branches is in the conductivity, and is left out of the shares of the heat and of the medians.", "The heat capacity and the diffusivity too are the vibrations' alone.", "Wavevectors q are in the reciprocal axes of the conventional cell.", "The vibrations are calculated without spin–orbit coupling, which can shift them with such heavy atoms.", "The remaining notes are on the crystal's structure and ground state.", "In our tests on oxides, the gap in r²SCAN with a U missed measured ones by 0.5 eV on average, and was about as often too wide as too narrow.", "With spin–orbit coupling a gap in r²SCAN+U is usually too narrow, so it needn't be nearer the real one than the gap without.", "r²SCAN+U can choose the wrong magnetic order, or give one to a crystal that really has none."], "caution": "Some of these results are doubtful; see the notes after them.", "values": {"conductivity_W_per_m_K": 3.8, "conductivity_by_axis_W_per_m_K": {"a": 4.1, "b": 4.1, "c": 3.1}, "isotopically_pure_conductivity_W_per_m_K": 3.8, "conductivity_in_100_nm_grains_W_per_m_K": 3.0, "conductivity_by_axis_within_one_100_nm_grain_W_per_m_K": {"a": 3.3, "b": 3.3, "c": 2.4}, "frequency_below_which_heat_is_carried_in_100_nm_grains_cm-1": {"50%": 70, "90%": 385}, "percent_of_heat_by_the_lowest_three_branches_in_100_nm_grains": 46, "lattice_thermal_diffusivity_mm2_per_s": 1.5, "isochoric_heat_capacity_MJ_per_m3_K": 2.59, "heat_carriers": {"median_free_path_nm": 11, "median_speed_km_per_s": 2.3, "median_lifetime_ps": 4.7, "percent_of_heat_capacity_that_carries_half_the_heat": 1.7}, "frequency_below_which_heat_is_carried_cm-1": {"50%": 57, "90%": 321}, "percent_of_heat_by_frequency_cm-1": {"0 to 50": 42, "50 to 100": 30, "100 to 150": 7, "150 to 200": 4, "200 to 250": 2, "250 to 300": 3, "300 to 350": 2, "350 to 400": 2, "400 to 450": 1, "450 to 500": 2, "over 500": 4}, "percent_of_heat_by_branch": {"1": 23, "2": 25, "3": 8, "4": 5, "5": 9, "6": 3, "7 to 54": 28}, "modes_that_carry_the_most_heat": [{"branch": 1, "at": "q = (1/9, 0, 0)", "equivalent_wavevectors": 4, "frequency_cm-1": 20, "speed_km_per_s": 2.5, "lifetime_ps": 110, "percent_of_heat": 7.9}, {"branch": 2, "at": "q = (1/9, 1/9, 0)", "equivalent_wavevectors": 4, "frequency_cm-1": 28, "speed_km_per_s": 2.5, "lifetime_ps": 68, "percent_of_heat": 3.9}, {"branch": 2, "at": "q = (1/9, 1/9, 1/5)", "equivalent_wavevectors": 8, "frequency_cm-1": 45, "speed_km_per_s": 3.5, "lifetime_ps": 17, "percent_of_heat": 3.6}, {"branch": 5, "at": "q = (0, 0, 1/5)", "equivalent_wavevectors": 2, "frequency_cm-1": 48, "speed_km_per_s": 6.6, "lifetime_ps": 15, "percent_of_heat": 3.3}, {"branch": 2, "at": "q = (1/9, 0, 1/5)", "equivalent_wavevectors": 8, "frequency_cm-1": 36, "speed_km_per_s": 3.2, "lifetime_ps": 15, "percent_of_heat": 2.9}, {"branch": 2, "at": "q = (1/9, 0, 0)", "equivalent_wavevectors": 4, "frequency_cm-1": 33, "speed_km_per_s": 3.8, "lifetime_ps": 17, "percent_of_heat": 2.7}, {"branch": 1, "at": "q = (1/9, 0, 1/5)", "equivalent_wavevectors": 8, "frequency_cm-1": 33, "speed_km_per_s": 2.8, "lifetime_ps": 17, "percent_of_heat": 2.5}, {"branch": 1, "at": "q = (0, 0, 1/5)", "equivalent_wavevectors": 2, "frequency_cm-1": 17, "speed_km_per_s": 2.2, "lifetime_ps": 92, "percent_of_heat": 2.2}], "heat_capacity_weighted_anharmonic_linewidth_percent_of_frequency": 3.0, "cubic_forces_at_classical_thermal_displacements_percent_of_harmonic": 14, "four_phonon_percent_of_heat_carrying_phonons_scattering": 11, "tunnelling_percent_of_conductivity": 17}, "structure": {"cell": {"a": 4.826, "c": 9.546}, "sites": [["Bi", "2a", 0, 0, 0], ["Cr", "2a", 0, 0, 0.3264], ["W", "2a", 0, 0, 0.6625], ["O", "4c", 0.1691, 0.1691, 0.4958], ["O", "4c", 0.2074, 0.2074, 0.7929], ["O", "4c", 0.2154, 0.2154, 0.1778]], "relaxed_in": "r²SCAN+U (U = 1 eV on Cr and 3 eV on W)", "starting_structure": "a calculated one from the Alexandria database"}, "ground_state": {"method": "r²SCAN+U", "program": "dft", "energy_above_hull_meV_per_atom": 111, "magnetic_order": "antiferromagnetic"}, "notes_on_the_results": {"notes": ["The conductivity would be 13% higher without four-phonon scattering, and 1% lower in the relaxation-time approximation.", "Our own correction for the longest sound waves, which phono3py's mesh samples poorly, gives 11% of the conductivity.", "The grains' walls are taken to scatter every phonon. The conductivity in grains includes 0.66 W/(m K) of tunnelling, which was calculated again with the walls' scattering added to the modes' widths. The values by axis within one grain include tunnelling.", "Tunnelling isn't calculated again for the mean values without four-phonon scattering and with one isotope of each element, but is held at 0.66 W/(m K).", "By the fitted force constants, the lowest optical mode at Γ is 46 cm⁻¹, moving the atoms mostly perpendicular to c, with 76% of its kinetic energy on Bi and 18% on W; and the lowest mode of the waves that double the cell, at Z, is 30 cm⁻¹, moving the atoms mostly perpendicular to c, with 59% of its kinetic energy on Bi, 25% on W and 11% on O. Under 40 cm⁻¹ the fit can be off by tens of cm⁻¹, and can hide a weak instability. A mode can be low because its atoms are heavy, so these shares needn't show which atom is held most loosely.", "A separate calculation of its harmonic spectrum, by frozen waves, found no imaginary mode at its own wavevectors.", "The remaining notes are on the crystal's structure and ground state.", "The ground state's band edges weren't searched for again with spin–orbit coupling, so its gap with that may be too wide."]}, "run_times": {"this_property": ["Drawing of randomly displaced supercells: 2 s on 4 vCPUs (AMD EPYC).", "r²SCAN+U single point, 44 runs (spin-polarised): from 30 s (144 atoms, 2 k-points) to 2.9 min (180 atoms, 6 k-points) on 16 vCPUs (AMD EPYC), summing to 41 min.", "PBEsol+U single point (36 atoms, 32 k-points, spin-polarised): 31 s on 4 vCPUs (AMD EPYC).", "PBEsol+U single point (36 atoms, 100 k-points, spin-polarised): 19 s on 16 vCPUs (AMD EPYC).", "PBEsol+U relaxation (36 atoms, 32 k-points, spin-polarised, 6 steps): 19 s on 16 vCPUs (AMD EPYC).", "PBEsol+U single point with band energies, 3 runs (36 atoms, 100 k-points, spin-polarised): from 43 s (bands at 25 k-points) to 58 s (bands at 40 k-points) on 16 vCPUs (AMD EPYC), summing to 2.5 min.", "PBEsol+U DFPT permittivity and Born charges with their ground state (36 atoms, 32 k-points, further k-points of its own for the field's response, spin-polarised): 2.4 min on 16 vCPUs (AMD EPYC).", "phono3py and FourPhonon, phonon Boltzmann transport with three-phonon scattering and randomly sampled four-phonon processes, after a fit of force constants to given forces (18 atoms, 405 three-phonon q-points): 3.4 min on 16 vCPUs (AMD EPYC).", "Together these used 13 vCPU-hours."]}}